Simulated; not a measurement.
{"formula": "KHTeOF4", "space_group": "P2_1", "property": "piezoelectric response", "method": {"name": "r²SCAN, from the Berry phases and stresses of strained cells, the Born charges and the vibrations at Γ, at 0 K", "program": "dft", "known_error": "In our tests of r²SCAN on three crystals like wurtzite, d₃₃ was 2 to 20% from the measured one, and a soft crystal's coefficients, or those whose electrons' and atoms' parts largely cancel, can be much further off."}, "notes": ["The H nuclei's zero-point motion is left out, and can change the response greatly where a hydrogen bond is short or a group of atoms turns easily.", "The coefficients are the independent ones of one domain, in Voigt's notation, with x along a and y in the plane of a and b. e is for a held strain, and d for a free crystal. Both change sign in the inverted crystal.", "The values leave out spin–orbit coupling.", "The remaining notes are on the crystal's structure and ground state.", "The gap of a halide in r²SCAN is typically 25 to 35% too narrow, by our tests."], "caution": "Some of these results are doubtful; see the notes after them.", "values": {"largest_longitudinal_e_C_per_m2": 0.15, "largest_longitudinal_d_pC_per_N": 8.3, "largest_shear_d_pC_per_N": null, "size_of_hydrostatic_d_pC_per_N": 0.5, "largest_longitudinal_g_mV_m_per_N": 166, "largest_thickness_coupling_k2_percent": 1.1, "largest_shear_thickness_coupling_k2_percent": null, "largest_clamped_film_e31f_C_per_m2": 0.27, "largest_harvesting_figure_GPa": 1.1, "e_C_per_m2": {"e14": -0.05, "e16": 0.1, "e21": 0.07, "e22": 0.13, "e23": -0.2, "e25": -0.06, "e34": -0.08, "e36": 0.08}, "d_pC_per_N": null, "elastic_constants_GPa": {"C11": 44.3, "C12": 14.2, "C13": 15.9, "C22": 30.7, "C23": 11.5, "C33": 33.9, "C44": 4.9, "C55": 10.5, "C66": 8.8, "C15": 3.5, "C25": 1.6, "C35": 4.0, "C46": -1.0}}, "structure": {"cell": {"a": 4.965, "b": 6.824, "c": 7.575, "beta": 105.94}, "sites": [["K", "2a", 0.1686, 0, 0.2911], ["H", "2a", 0.25, 0.4582, 0.3713], ["Te", "2a", 0.4436, 0.9358, 0.8294], ["O", "2a", 0.4304, 0.393, 0.3844], ["F", "2a", 0.0866, 0.0158, 0.6321], ["F", "2a", 0.1722, 0.3418, 0.0387], ["F", "2a", 0.3389, 0.6509, 0.7809], ["F", "2a", 0.4009, 0.7038, 0.179]], "relaxed_in": "r²SCAN", "starting_structure": "a calculated one from the Materials Project"}, "ground_state": {"method": "r²SCAN", "program": "dft", "energy_above_hull_meV_per_atom": 0, "magnetic_order": "none"}, "notes_on_the_results": {"notes": ["Strain coefficients, for a free crystal, as calculated but too unsure to count: d₁₄ = −9.1, d₁₆ = 10.9, d₂₁ = 3.2, d₂₂ = 6.2, d₂₃ = −9.0, d₂₅ = −4.6, d₃₄ = −15.1 and d₃₆ = 7.5 pC/N.", "The longitudinal e is largest in size along (x, y, z) = (0.63, 0.78, −0.04), at +0.15 C/m². Of that, +0.01 comes from the electrons with the atoms held, and +0.14 from the atoms' shifts, to which the vibration at 81 cm⁻¹ (44% K, 43% F and 11% O, by kinetic energy) gives +0.20.", "A plate's most nearly longitudinal thickness vibration has a coupling k² of up to 1.1%, with the plate's normal along (x, y, z) = (−0.03, 0.54, 0.84). Along it, the static permittivity with the cell held is 5.4, and the stiffness against stretching is 28 GPa. A shear thickness vibration's k² is too unsure to count as a result, since a small error in the forces would change it by more than a quarter.", "In a film that its substrate holds in the plane, the transverse coefficient e₃₁,f, which is the charge on its faces for a stretch in the plane, is up to 0.27 C/m² in size, with the film's normal along b. With that normal, e₃₁,f is −0.27 C/m² for a stretch along (x, y, z) = (0.24, 0.00, 0.97), against +0.03 for one across that. Of the −0.27, −0.02 comes from the electrons with the atoms held, and −0.25 from the atoms' shifts, to which the vibration at 81 cm⁻¹ (44% K, 43% F and 11% O, by kinetic energy) gives −0.28. The harvesting figure e₃₁,f²/ε is up to 1.1 GPa, with the normal along b, where the film's relative permittivity is 7.1.", "The strain coefficients d are too unsure to count one by one, since together they would change by more than a quarter with C₁₁, C₂₂, … C₆₆ each 1 GPa stiffer and the vibrations stiffer by their likely error. Most of that change comes from the vibrations, the lowest of which is at 50 cm⁻¹. So stiffened, the largest shear coefficient would be 15.5 pC/N. The largest longitudinal d is less sensitive, and is 8.3 pC/N in size, with the field along (x, y, z) = (0.07, 0.52, 0.85). A plate's largest voltage coefficient g is less sensitive, and is 166 mV m/N in size, with the field along (x, y, z) = (0.00, 0.48, 0.88). The hydrostatic coefficient, which is the polarisation that an equal pressure on all sides gives, is less sensitive, and is 0.5 pC/N in size. The least principal strain coefficient for a field along the polar axis is too unsure to count as a result, since a small error in the forces would change it by more than a quarter.", "Those oversensitive figures came out as follows: the shear k² 4.2%, the largest shear coefficient 21.3 pC/N and the least principal strain coefficient −6.2 pC/N.", "The remaining notes are on the crystal's structure and ground state.", "The crystal's relaxation moved far from the starting structure."]}, "run_times": {"this_property": ["r²SCAN DFPT Γ-point phonons, permittivity and Born charges with their ground state (16 atoms, 40 k-points, further k-points of its own for the field's response): 39 s on 16 vCPUs (AMD EPYC).", "r²SCAN single point with Berry-phase polarisation, 5 runs (16 atoms, 80 k-points): 19 to 22 s each on 4 vCPUs (AMD EPYC), summing to 1.7 min.", "r²SCAN single point with Berry-phase polarisation, 4 runs (16 atoms, 80 k-points): 9 to 11 s each on 16 vCPUs (AMD EPYC), summing to 41 s.", "Together these used 28 vCPU-minutes."]}}